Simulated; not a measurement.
{"material": "amorphous SiO₂/largely crystalline HfO₂ with an oxide layer of 50% Ba and 50% Rb", "family": "dipole layers between amorphous silica and largely crystalline hafnia", "design": {"dopant": "Ba", "codopant": "Rb", "share": 50}, "added_cations_1e14_per_cm2": {"Ba": 3.63, "Rb": 3.63}, "method": "Learned potentials made this structure. NEP89 quenched the two films, and PET-MAD relaxed them, and then, with every mass set to 25 u, melted the middle of the stack at 5000 K, held it at 3200 K for 4.5 ps, cooled it to 1400 K in 9 ps and then to 100 K, and relaxed it. r²SCAN at 500 eV (PAW, Γ point, dipole correction) then relaxed it for up to 12 steps, towards 0.12 eV/Å. Atoms tagged 0 stayed where the potentials put them, and those tagged 2 moved as one body. The undoped stacks' and crystalline oxides' values were calculated beforehand in the DFT code, with the same PAW files. A threshold shift is the vacuum step of a blank, which is the same stack with a layer of HfO₂, less this stack's.", "check_against_measurements": "This method missed its check: for six elements, differences between mean shifts were 0.32 V off, where 0.25 was allowed and predicting no change gives 0.44. That supports a large change's direction, and not its size. The other quantities are unchecked. No measured shift was compared for Ba. No measured shift was compared for Rb.", "limits": "There is no silicon channel, gate metal or fixed charge, and the layer was put at the interface by hand. The potentials have no explicit long-range electrostatics. PET-MAD's energies favour large dipoles more than r²SCAN's do, so it probably exaggerates differences between layers. The slab's free faces can set its gap. The melt's height is fixed by an assumed volume for each oxide, which the added thickness mostly repeats.", "note": "This is one small glass. Its step scatters from glass to glass by 0.6 to 1.2 V, depending on the layer, so only the mean of many is a prediction. A state's shares are as the DFT code divides it among the atoms, and another division would give other shares.", "zero_of_the_shifts": "The blank only adds HfO₂ to HfO₂, which should shift nothing, yet its vacuum step lies 0.26 ± 0.05 V from that of the stack with no layer, for an unknown cause. So the zero of these shifts is unsure by about that much, and those from the blank were mostly more negative than the measured ones.", "threshold_shift_of_all_cells_V": {"mean": -1.64, "standard_error": 0.106, "cells": 126, "mean_from_the_stack_with_no_layer": -1.378}, "r2SCAN": {"vacuum_step_hafnia_less_silica_eV": 0.508, "slab_gap_eV": 3.308, "highest_filled_state_shares": {"O": 0.95, "Si": 0.0, "Hf": 0.04, "Ba": 0.01, "Rb": 0.0}, "lowest_empty_state_shares": {"O": 0.53, "Si": 0.09, "Hf": 0.02, "Ba": 0.1, "Rb": 0.26}, "threshold_shift_V": -1.86, "largest_force_left_eV_per_angstrom": 0.151, "dopants": {"Ba": {"effective_coordination_number": 4.51, "oxygen_bond_angstrom": 2.583, "share_of_its_oxygens_on_Si": 0.43, "share_of_its_oxygens_on_Hf": 0.64}, "Rb": {"effective_coordination_number": 3.88, "oxygen_bond_angstrom": 2.882, "share_of_its_oxygens_on_Si": 0.53, "share_of_its_oxygens_on_Hf": 0.47}}, "Si_O_Si_bridges": 44, "oxygens_on_one_Si": 8, "O_O_bonds": 0}, "structure_from_the_learned_potentials": {"cell_angstrom": [10.5, 10.5, 29.0], "elements": "O O O O Si O O Si O Si O Si O O O O O Si Si O O Si Si Si O Si O O O Si O O O Si Si O O O Si O Si O O Si O Si O O Si O O O O O Si O O O O O O Si O Si Si O O O Si O O Si O O Hf O O O O O Hf O Hf Hf O O O Hf Hf O Hf Hf O O Hf Hf O O O O O O O O O Hf O O Hf Hf O O O O O O O Hf O O O Hf Hf Hf O Hf Hf O O O Hf O O O Hf O O O Hf O Hf O Hf O O Ba Ba Ba Rb Ba O O Rb O O Rb Rb O", "tags": "11101010110011101010101001111111010100000111000000000001100111001111000111221212221211212222211111112212122121221211212111211122221221122111212211111111111111", "positions_angstrom": [[2.938, 5.6, 11.286], [7.636, 7.991, 9.65], [6.151, 2.225, 14.272], [5.884, 2.443, 5.298], [10.059, 0.96, 13.065], [0.564, 1.267, 5.213], [7.524, 1.971, 16.73], [8.22, 1.629, 8.098], [9.15, 6.096, 8.966], [4.058, 5.2, 10.111], [4.979, 0.571, 7.063], [3.121, 4.092, 7.48], [6.814, 8.168, 12.351], [0.65, 9.278, 9.72], [1.43, 7.835, 11.813], [8.508, 2.124, 5.058], [9.385, 8.34, 11.537], [9.2, 8.319, 5.675], [1.613, 8.316, 8.795], [8.0, 7.351, 5.069], [5.58, 1.152, 9.498], [5.835, 0.018, 8.316], [7.862, 7.729, 11.281], [1.862, 1.843, 8.575], [3.276, 1.653, 5.429], [4.461, 7.83, 8.825], [8.517, 1.656, 9.695], [3.18, 4.954, 8.81], [0.245, 5.568, 11.276], [1.562, 6.442, 10.952], [9.202, 3.889, 10.221], [1.4, 6.813, 9.39], [7.012, 6.582, 7.346], [9.332, 5.462, 10.433], [3.934, 6.487, 5.967], [3.135, 8.66, 9.265], [9.583, 1.3, 7.294], [5.411, 6.386, 5.273], [4.66, 1.943, 6.247], [0.157, 7.94, 5.026], [6.974, 6.236, 5.745], [10.059, 2.208, 11.919], [3.095, 1.904, 9.595], [9.811, 2.403, 10.354], [1.915, 0.639, 7.483], [9.534, 1.0, 5.691], [1.792, 3.168, 7.612], [2.84, 7.321, 5.108], [8.152, 7.243, 8.306], [7.395, 0.229, 7.91], [2.162, 9.77, 5.222], [4.149, 7.168, 7.409], [7.429, 4.682, 5.426], [3.195, 5.057, 6.192], [1.643, 8.293, 5.605], [4.624, 1.711, 11.867], [4.875, 6.606, 9.86], [9.048, 9.944, 5.424], [7.467, 2.858, 7.34], [8.159, 6.06, 11.395], [4.865, 3.81, 10.397], [7.948, 0.567, 17.381], [4.41, 3.12, 7.337], [1.981, 0.748, 5.838], [4.514, 2.07, 10.352], [0.59, 1.938, 9.541], [5.552, 8.996, 8.675], [0.324, 1.494, 14.342], [7.337, 3.072, 5.732], [9.196, 7.953, 7.278], [1.437, 8.235, 7.202], [0.333, 9.004, 11.311], [0.407, 0.501, 20.148], [0.503, 8.531, 20.345], [2.242, 0.477, 23.546], [0.489, 6.876, 23.971], [9.498, 8.528, 18.268], [2.245, 9.724, 21.962], [9.516, 0.673, 17.988], [5.743, 9.731, 21.959], [9.241, 0.479, 23.544], [5.742, 7.204, 22.16], [9.22, 9.777, 19.736], [5.742, 0.481, 23.543], [7.305, 5.698, 19.368], [2.276, 3.463, 18.062], [5.742, 1.954, 22.153], [5.773, 9.618, 19.79], [7.493, 8.318, 22.442], [7.493, 4.436, 23.916], [5.742, 5.731, 23.547], [0.494, 3.064, 22.444], [3.993, 4.435, 23.919], [0.738, 3.214, 20.333], [5.881, 3.11, 15.998], [0.458, 1.969, 18.795], [5.451, 8.447, 18.226], [5.351, 3.557, 18.105], [2.134, 8.596, 18.299], [7.084, 4.707, 15.649], [0.492, 4.434, 23.916], [9.243, 7.199, 22.15], [4.218, 0.486, 19.665], [7.495, 6.878, 23.97], [7.527, 8.666, 20.364], [7.493, 3.068, 22.442], [2.242, 7.197, 22.156], [9.593, 5.914, 17.969], [3.991, 8.316, 22.446], [9.092, 4.7, 19.673], [7.492, 9.686, 23.918], [0.491, 9.683, 23.913], [7.5, 3.354, 20.353], [2.242, 1.947, 22.155], [4.582, 1.444, 16.703], [3.891, 8.543, 20.313], [3.99, 6.877, 23.974], [5.833, 4.453, 19.827], [9.243, 1.95, 22.155], [0.418, 5.748, 20.185], [3.891, 3.269, 20.297], [2.257, 4.657, 19.86], [3.992, 3.067, 22.444], [2.745, 4.97, 16.482], [7.284, 0.233, 18.893], [2.255, 9.946, 19.832], [2.242, 5.727, 23.548], [5.742, 4.482, 21.961], [3.991, 1.627, 23.97], [3.993, 9.685, 23.92], [3.911, 2.054, 18.403], [7.491, 1.628, 23.968], [9.24, 9.727, 21.96], [2.123, 0.9, 18.297], [3.782, 7.355, 18.434], [9.243, 4.476, 21.958], [0.492, 1.625, 23.974], [2.053, 6.017, 18.243], [0.426, 7.184, 18.76], [4.143, 5.78, 19.661], [9.242, 5.73, 23.542], [7.709, 9.822, 16.391], [0.493, 8.313, 22.442], [2.244, 4.476, 21.963], [8.517, 0.58, 13.134], [7.05, 2.737, 12.2], [9.426, 3.666, 15.849], [6.483, 10.244, 14.259], [10.439, 7.314, 14.367], [7.469, 7.153, 17.25], [4.071, 3.99, 15.433], [9.579, 3.337, 18.322], [2.478, 3.065, 13.244], [3.917, 6.643, 16.552], [0.486, 10.263, 12.292], [2.303, 10.489, 15.778], [5.279, 6.143, 13.957], [1.263, 5.118, 15.295]]}, "structure_after_r2SCAN": {"cell_angstrom": [10.5, 10.5, 29.0], "elements": "O O O O Si O O Si O Si O Si O O O O O Si Si O O Si Si Si O Si O O O Si O O O Si Si O O O Si O Si O O Si O Si O O Si O O O O O Si O O O O O O Si O Si Si O O O Si O O Si O O Hf O O O O O Hf O Hf Hf O O O Hf Hf O Hf Hf O O Hf Hf O O O O O O O O O Hf O O Hf Hf O O O O O O O Hf O O O Hf Hf Hf O Hf Hf O O O Hf O O O Hf O O O Hf O Hf O Hf O O Ba Ba Ba Rb Ba O O Rb O O Rb Rb O", "tags": "11101010110011101010101001111111010100000111000000000001100111001111000111221212221211212222211111112212122121221211212111211122221221122111212211111111111111", "positions_angstrom": [[2.983, 5.573, 11.273], [7.611, 7.916, 9.667], [5.681, 1.4, 14.258], [5.884, 2.443, 5.298], [9.939, 0.804, 13.043], [0.564, 1.267, 5.213], [7.4, 1.276, 16.618], [8.22, 1.629, 8.098], [9.185, 6.092, 8.909], [4.102, 5.211, 10.085], [4.979, 0.571, 7.063], [3.121, 4.092, 7.48], [6.784, 7.829, 12.344], [0.578, 9.168, 9.706], [1.439, 7.781, 11.796], [8.508, 2.124, 5.058], [9.363, 8.166, 11.551], [9.2, 8.319, 5.675], [1.608, 8.282, 8.796], [8.0, 7.351, 5.069], [5.582, 1.145, 9.484], [5.835, 0.018, 8.316], [7.863, 7.516, 11.265], [1.862, 1.843, 8.575], [3.276, 1.653, 5.429], [4.452, 7.847, 8.821], [8.491, 1.636, 9.692], [3.199, 4.956, 8.799], [0.282, 5.528, 11.242], [1.604, 6.396, 10.93], [9.464, 3.818, 10.005], [1.463, 6.763, 9.364], [7.012, 6.582, 7.346], [9.412, 5.364, 10.328], [3.934, 6.487, 5.967], [3.123, 8.68, 9.249], [9.583, 1.3, 7.294], [5.411, 6.386, 5.273], [4.66, 1.943, 6.247], [0.157, 7.94, 5.026], [6.974, 6.236, 5.745], [9.96, 2.109, 11.936], [3.131, 1.98, 9.537], [9.823, 2.297, 10.354], [1.915, 0.639, 7.483], [9.534, 1.0, 5.691], [1.792, 3.168, 7.612], [2.84, 7.321, 5.108], [8.152, 7.243, 8.306], [7.395, 0.229, 7.91], [2.162, 9.77, 5.222], [4.149, 7.168, 7.409], [7.429, 4.682, 5.426], [3.195, 5.057, 6.192], [1.643, 8.293, 5.605], [4.588, 1.828, 11.809], [4.878, 6.635, 9.844], [9.048, 9.944, 5.424], [7.467, 2.858, 7.34], [8.205, 5.866, 11.297], [4.964, 3.854, 10.292], [7.866, -0.079, 17.355], [4.41, 3.12, 7.337], [1.981, 0.748, 5.838], [4.559, 2.15, 10.293], [0.618, 1.764, 9.581], [5.559, 8.993, 8.652], [0.185, 1.248, 14.364], [7.337, 3.072, 5.732], [9.196, 7.953, 7.278], [1.437, 8.235, 7.202], [0.281, 8.891, 11.303], [0.281, -0.112, 20.158], [0.402, 7.914, 20.328], [2.132, -0.152, 23.535], [0.379, 6.246, 23.959], [9.391, 7.902, 18.287], [2.135, 9.095, 21.951], [9.418, 0.048, 17.96], [5.633, 9.102, 21.947], [9.131, -0.151, 23.533], [5.632, 6.575, 22.148], [9.109, 9.157, 19.746], [5.632, -0.148, 23.532], [7.184, 5.06, 19.333], [2.16, 2.848, 18.041], [5.632, 1.325, 22.142], [5.658, 9.007, 19.787], [7.383, 7.689, 22.431], [7.383, 3.806, 23.904], [5.632, 5.101, 23.536], [0.384, 2.434, 22.433], [3.883, 3.806, 23.908], [0.631, 2.598, 20.319], [5.685, 2.353, 15.949], [0.335, 1.34, 18.806], [5.347, 7.833, 18.218], [5.271, 2.894, 18.071], [2.022, 7.974, 18.284], [6.934, 3.791, 15.157], [0.382, 3.804, 23.904], [9.133, 6.57, 22.138], [4.105, -0.136, 19.668], [7.385, 6.249, 23.958], [7.415, 8.051, 20.339], [7.383, 2.438, 22.43], [2.132, 6.567, 22.145], [9.487, 5.274, 17.94], [3.881, 7.687, 22.435], [8.968, 4.067, 19.683], [7.382, 9.056, 23.906], [0.381, 9.054, 23.902], [7.387, 2.723, 20.336], [2.132, 1.317, 22.143], [4.402, 0.776, 16.714], [3.781, 7.916, 20.29], [3.88, 6.247, 23.963], [5.723, 3.806, 19.811], [9.133, 1.32, 22.143], [0.297, 5.13, 20.178], [3.781, 2.646, 20.274], [2.146, 4.03, 19.865], [3.882, 2.438, 22.433], [2.615, 4.379, 16.505], [7.164, -0.394, 18.846], [2.132, 9.313, 19.831], [2.132, 5.098, 23.536], [5.632, 3.853, 21.949], [3.881, 0.997, 23.959], [3.883, 9.056, 23.908], [3.779, 1.427, 18.418], [7.381, 0.999, 23.956], [9.13, 9.098, 21.948], [2.003, 0.276, 18.318], [3.68, 6.743, 18.446], [9.133, 3.847, 21.947], [0.382, 0.996, 23.962], [1.957, 5.401, 18.262], [0.317, 6.549, 18.759], [4.048, 5.146, 19.636], [9.132, 5.1, 23.53], [7.689, 9.148, 16.383], [0.383, 7.684, 22.43], [2.134, 3.846, 21.952], [8.403, 0.416, 13.108], [6.931, 2.586, 12.648], [9.334, 3.123, 15.91], [6.505, 9.642, 14.254], [10.233, 6.505, 14.064], [7.407, 6.636, 17.307], [3.951, 3.41, 15.465], [9.422, 2.689, 18.35], [2.456, 2.524, 13.319], [3.806, 6.043, 16.543], [0.397, 10.183, 12.227], [2.084, 9.883, 15.793], [5.075, 5.639, 14.099], [1.169, 4.578, 15.285]]}, "run_times": ["melt and quench of 2 cells with the learned potential PET-MAD, 64 runs (158 atoms): 2,030 to 7,822 s each on 4 vCPUs (AMD EPYC, Intel Xeon).", "r²SCAN relaxation, 126 runs (158 atoms): 132 to 1,208 s each on 16 vCPUs (AMD EPYC, Intel Xeon).", "HSE06 single point, 4 runs (158 atoms): 403 to 913 s each on 16 vCPUs (AMD EPYC, Intel Xeon)."]}